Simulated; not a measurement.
{"property": "adsorption energy", "adsorbate": "AcOH", "adsorbate_name": "acetic acid", "adsorbate_formula": "C2H4O2", "surface": "bare Cu(110)", "series": ["Adsorption of AcOH on bare Cu, changing the face"], "definition": "The energy of the slab with one adsorbate, less those of the relaxed clean slab and the free adsorbate, so that a negative one means binding. It has no zero-point, thermal or spin–orbit term.", "method": "Plane-wave PAW DFT, with a dipole correction and Gaussian smearing of 0.2 eV, extrapolated to none. r²SCAN+rVV10 relaxed the slabs at a cutoff of 570 eV with a shifted 2×2 mesh, and their energies are single points with a shifted 4×4 mesh. rev-vdW-DF2 and vdW-DF2 each relaxed the lowest structure and its references again, with no search of its own (so a looser form may be lower in it) and with the slab scaled to its own lattice, at 510 eV (570 for vdW-DF2). The free adsorbate is in a box, at Γ with 0.01 eV of smearing. The DFT code's cutoffs are the middle of a smooth edge, and its single points have its search for lower electronic states. The slab's runs have no spin.", "slab": "The slab was cut from the bulk crystal, with 6 atomic layers. The lowest 2 are held at the bulk's places. Its cell has 72 Cu, and one adsorbate on one side, which is 0.93 per nm².", "search": "The learned potential PET-MAD with D3 and another learned potential proposed poses from 240 starts and 48 further moves. DFT took a few steps in 10 trials, and went on to relax 4. The search was for the whole molecule, and didn't look for its reactions, whose products may lie much lower. Starts were put in contact, so a barrier may lie between the gas and a structure here.", "known_errors": "Against 16 measured energies of NH₃ and small organic molecules on Cu, Ag, Au and Pt, r²SCAN+rVV10 failed our check. It missed them by 0.22 eV on average (31% of their mean), always binding too strongly, and changes between like cases by 0.22 eV (42%). The other methods' errors in the energies were 11% in rev-vdW-DF2, 34% in vdW-DF2 and 55% in RPBE (4 cases). Against the RPA on its own structures, on Cu, Ru, Mo and TiN, r²SCAN+rVV10 bound molecules more strongly by 0.42 eV on average (44%, in 38 cases), and atoms and radicals by 0.45 eV (12%, in 17). rev-vdW-DF2 did so by 21% and 13%. In 70 random cases, two searches that were at least as thorough as this one differed by over 0.05 eV in five (by up to 1.2 eV, or about 50%), and in a sixth only one of them found a minimum with the molecule whole. So a lower structure is missed in a few per cent or more. In 25 cases, 1.3 to 2 times the area moved the energy by 0.02 eV on average (1%), and 0.19 at most. On ten metallic faces two more held layers moved CO's and O's energies by 0.06 eV on average (2%), and by 0.13 at most.", "adsorption_energy_eV": {"r²SCAN+rVV10": -0.93, "rev-vdW-DF2": -0.72, "vdW-DF2": -0.5}, "agreement": "The 3 functionals agree on the sign. They span 0.43 eV, or 46% of r²SCAN+rVV10's value.", "log10_of_the_desorption_rate_per_s": {"about": "Only an estimate, which takes the binding energy for the barrier. Its prefactor of 1e16 per second is assumed, and could be off by two or three powers of ten. Each 0.1 eV of error in the energy is about another, and r²SCAN+rVV10 mostly binds too strongly, so the true rate is probably higher, and may lie outside the range. A reaction may come first.", "150 °C": {"r²SCAN+rVV10": 5, "range_over_the_functionals": [5, 10]}, "300 °C": {"r²SCAN+rVV10": 8, "range_over_the_functionals": [8, 12]}}, "in_r²SCAN+rVV10": {"geometry": {"about": "A bond here is a distance within 0.4 Å of the sum of two covalent radii, or 0.3 Å with H.", "binding": "1 of its O is bonded to 1 Cu of the surface.", "bonds_to_the_surface": {"adsorbate O (which had bonds to 1 C) to surface Cu": {"ang": [2.01], "bond_index_ICOBI": [0.15]}}, "height_of_its_lowest_O_over_the_outermost_Cu_ang": 2.06, "its_most_changed_bonds_free_and_adsorbed_ang": {"C–O": [[1.356, 1.318], [1.203, 1.23]], "O–H": [[0.968, 0.993]], "C–C": [[1.496, 1.489]]}, "largest_move_in_the_slab_but_for_H_ang": {"Cu": 0.08}, "shortest_distance_to_its_periodic_images_ang": 8.25}, "parts_of_the_energy_eV": {"straining_the_slab": 0.03, "straining_the_adsorbate": 0.08, "joining_the_two_in_those_shapes": -1.04}, "rVV10's_term_within_the_whole_eV": -0.25, "bader_charges_e": {"net_on_the_adsorbate's_atoms": -0.04, "at_its_closest_bonds_before_and_after": {"adsorbate O (which had bonds to 1 C)": [-1.23, -1.24], "surface Cu": [-0.01, 0.21]}}, "dipole_of_the_free_adsorbate_debye": 1.77, "work_function_clean_and_covered_eV": [4.53, 3.68], "d_band_centre_of_the_clean_site_from_the_fermi_level_eV": {"Cu": -2.43}, "structure": {"about": "In Å, from the slab's nearest atom, with z along the outward normal.", "cell_ang": [[10.07, 0.0, 0.0], [0.0, 10.681, 0.0], [0.0, 0.0, 27.0]], "adsorbate": ["C -0.30 0.86 4.22", "C 0.15 0.84 2.80", "O -0.27 0.01 1.99", "O 1.00 1.80 2.50", "H 0.54 1.08 4.88", "H -0.76 -0.09 4.48", "H -1.03 1.66 4.33", "H 1.21 1.78 1.53"], "nearest_atoms_of_the_slab": ["Cu 0.00 0.00 0.00", "Cu 1.26 1.80 -1.19", "Cu 0.00 3.61 -0.09", "Cu 2.54 0.01 -0.10", "Cu 2.52 3.60 -0.08", "Cu -2.55 0.02 -0.10", "Cu -1.26 1.80 -1.21", "Cu 3.78 1.81 -1.20", "Cu -1.27 -1.76 -1.23", "Cu 1.26 -1.76 -1.23"]}}, "as_the_other_functionals_relaxed_it": {"rev-vdW-DF2": {"lattice_longer_by_percent": 1.3, "bond_from_its_O_to_Cu_ang": 2.03}, "vdW-DF2": {"lattice_longer_by_percent": 5.4, "bond_from_its_O_to_Cu_ang": 2.15}}, "orbital_levels_from_the_vacuum_eV": {"about": "An empty level within 1.2 eV of the vacuum is left out.", "r²SCAN+rVV10": {"free_adsorbate": {"highest_filled": -6.82}}}, "runs_below": "They are those on the slab with its adsorbate, and any that ran out of memory. The references' had like inputs, and are left out with their warnings. The first steps were stopped after six on purpose, which the DFT code can call a failure.", "run_times": ["relaxations with a learned potential, and not DFT (80 atoms): 15 s on one shared H100.", "search for poses with the learned potential PET-MAD-S 1.6.0 and D3 (80 atoms): 1,345 s on 16 vCPUs (AMD EPYC).", "r²SCAN+rVV10 first steps from several poses in the DFT code, 3 runs (80 atoms): 854 to 1,411 s each on 8 vCPUs (AMD EPYC, Intel Xeon).", "r²SCAN+rVV10 relaxation, 4 runs (80 atoms): 444 to 1,846 s each on 8 vCPUs (AMD EPYC, Intel Xeon).", "r²SCAN+rVV10 single point (80 atoms): 535 s on 16 vCPUs (AMD EPYC).", "rev-vdW-DF2 relaxation (80 atoms): 297 s on 8 vCPUs (Intel Xeon).", "rev-vdW-DF2 single point (80 atoms): 91 s on 16 vCPUs (AMD EPYC).", "vdW-DF2 relaxation (80 atoms): 471 s on 8 vCPUs (AMD EPYC).", "vdW-DF2 single point (80 atoms): 381 s on 16 vCPUs (Intel Xeon)."]}